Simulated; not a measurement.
{"formula": "Na6FeH8", "space_group": "Fm-3m", "property": "spin–orbit splittings at the band edges", "method": {"name": "r²SCAN with spin–orbit coupling", "program": "dft", "known_error": "In our tests on 11 semiconductors with no atom heavier than tellurium, r²SCAN's split-off energies were typically 5% under the measured ones (in Carrier and Wei, arXiv:cond-mat/0403409), while its gaps are usually too narrow, and its spin splittings have had only one test against measurement (Sakano et al., arXiv:1205.3005)."}, "notes": ["The bands, and so the gap, were made self-consistent with spin–orbit coupling, with no atom moved.", "The crystal has an inversion, which with time reversal keeps every level twofold, so no band's spins are split.", "The remaining notes are on the crystal's structure and ground state.", "r²SCAN puts the magnetic metals Cr, Fe and Co too low in energy beside many of their compounds, so this crystal's energy above the hull may be too high."], "values": {"r²SCAN_gap_without_the_coupling_eV": 0.88, "r²SCAN_gap_with_the_coupling_eV": 0.86, "valence_top_at": "X", "conduction_bottom_at": "X", "valence_split_off_energy_eV": 0.08, "valence_spin_splitting_meV": 0, "valence_spin_splitting_coefficient_α_eV_Å": 0, "conduction_spin_splitting_meV": 0, "conduction_spin_splitting_coefficient_α_eV_Å": 0}, "structure": {"cell": {"a": 9.056}, "sites": [["Na", "24d", 0, 0.25, 0.25], ["Fe", "4a", 0, 0, 0], ["H", "8c", 0.25, 0.25, 0.25], ["H", "24e", 0.1846, 0, 0]], "relaxed_in": "r²SCAN", "starting_structure": "a calculated one, made by putting other elements into a structure from the Materials Project or the Crystallography Open Database and relaxing it with the learned potential PET-OMat"}, "ground_state": {"method": "r²SCAN", "program": "dft", "energy_above_hull_meV_per_atom": 49, "magnetic_order": "none"}, "notes_on_the_results": {"notes": ["Without the coupling, the valence edge at X has three levels within 68 meV. With it, the second pair of levels there lies 86 meV lower than the first, and the third 117 meV lower. That fits one threefold level which the crystal field has split, with a split-off energy of 80 meV, though the levels' orbitals weren't examined. The coupling has the reverse of its sign in p orbitals, so papers often give this energy a minus sign.", "Without the coupling, the conduction edge isn't a threefold level that lies clear of the other bands, so it gets no split-off energy.", "The remaining notes are on the crystal's structure and ground state.", "At its size, the gap in r²SCAN is typically 20 to 40% too narrow, by our tests, and can be under half the real one."]}, "run_times": {"this_property": ["r²SCAN+SOC single point with band energies (15 atoms, 5×5×5 k-mesh, with a search for the band edges over many further k-points): 5 s on 16 vCPUs (Intel Xeon)."]}}